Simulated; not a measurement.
{"formula": "Zn4SeS3", "space_group": "P-43m", "property": "a dopant's or impurity's charge states, levels and formation energy", "of": {"defect": "Si on S's site"}, "series": ["Guests on S's site in Zn4SeS3 (P-43m)", "Si on S's site in different crystals"], "results": {"r²SCAN": {"method": {"name": "r²SCAN supercell at one k-point, searched from several starting structures in PBEsol, corrected for its size, and set against HSE06's band edges, with the energies of the states that are stable or nearly so from a larger supercell of 96 atoms", "program": "VASP 6.6.1 for the supercells and the alignment of the band edges, and our DFT code for the host's permittivities, gap in HSE06 and competing phases, with our own scripts for the search, the relaxations and the size correction", "known_error": "As it's run here, against 16 measured levels of s and p elements on a site (12 in Si or Ge), this method was 0.09 eV off on average, or 7% of the gap (34% at worst), where guessing mid-gap is 31% off. That passed our mark. It gave no value for 2 more. The tests of the method as it's run here weren't blind: the calculation, and our rules for which values count, were refined after results on those cases had been seen, though nothing was fitted to them. Formation energies were checked only for 8 interstitial 3d metals in Si, and were 0.43 eV (16%) from measured ones on average, and mostly too low.", "formation_energies": "They are VASP's, all raised by 0.03 eV, which is our DFT code's difference from it on single points at a charge of 0, each with its own elements. That is because VASP's PAW files here are lighter."}, "values": {"host_band_gap_in_HSE06_eV": 3.03, "stable_charges": [4, 2, 1, 0, -1, -2], "further_charges_may_be_stable": true, "transition_levels": [{"charges": "+4/+2", "above_valence_band_eV": 0.52, "below_conduction_band_eV": 2.51}, {"charges": "+2/+1", "above_valence_band_eV": 0.54, "below_conduction_band_eV": 2.49}, {"charges": "+1/0", "above_valence_band_eV": 0.71, "below_conduction_band_eV": 2.32}, {"charges": "0/-1", "above_valence_band_eV": 1.69, "below_conduction_band_eV": 1.34}, {"charges": "-1/-2", "above_valence_band_eV": 2.43, "below_conduction_band_eV": 0.61}], "formation_energy_with_fermi_level_at_valence_band_top_eV": {"+4": 0.29, "+3": 0.92, "+2": 1.34, "+1": 1.88, "0": 2.59, "-1": 4.28, "-2": 6.71}, "formation_energy_with_fermi_level_in_mid_gap_eV": 2.59, "growth_for_these_energies": {"favours_the_defect": "most", "chemical_potentials_from_elements_at_0_K_eV": {"Si": 0.0, "S": -1.97}, "in_equilibrium_with": ["the phases into which the crystal would decompose, in its place", "elemental Si", "elemental Zn", "solid ZnS from the Materials Project"]}, "unpaired_electrons": {"+4": 0, "+2": 0, "+1": null, "0": 2, "-1": 1, "-2": 0}}, "bader_charges": {"method": "Bader's partition of r²SCAN's density in our DFT code, on VASP's structures and spins, in units of e. They are usually much smaller than formal charges.", "by_the_cell's_charge": {"+4": {"guest": 1.19, "atom_that_it_replaces": -0.97, "nearest_neighbours": [{"element": "Se", "count": 1, "mean_charge": -0.86, "in_the_perfect_crystal": -0.84}, {"element": "S", "count": 2, "mean_charge": -1.09, "in_the_perfect_crystal": -0.97}]}, "+2": {"guest": 0.59, "atom_that_it_replaces": -0.97, "nearest_neighbours": [{"element": "Zn", "count": 2, "mean_charge": 0.7, "in_the_perfect_crystal": 0.94}, {"element": "Se", "count": 1, "mean_charge": -0.83, "in_the_perfect_crystal": -0.84}, {"element": "S", "count": 1, "mean_charge": -1.11, "in_the_perfect_crystal": -0.97}]}, "+1": {"guest": -0.07, "atom_that_it_replaces": -0.97, "nearest_neighbours": [{"element": "Zn", "count": 4, "mean_charge": 0.76, "in_the_perfect_crystal": 0.93}]}, "0": {"guest": -0.24, "atom_that_it_replaces": -0.97, "nearest_neighbours": [{"element": "Zn", "count": 4, "mean_charge": 0.72, "in_the_perfect_crystal": 0.93}]}, "−1": {"guest": -0.29, "atom_that_it_replaces": -0.97, "nearest_neighbours": [{"element": "Zn", "count": 4, "mean_charge": 0.64, "in_the_perfect_crystal": 0.93}]}, "−2": {"guest": -0.24, "atom_that_it_replaces": -0.97, "nearest_neighbours": [{"element": "Zn", "count": 4, "mean_charge": 0.52, "in_the_perfect_crystal": 0.93}]}}}, "second_code": {"method": "Our DFT code repeated the stable states in r²SCAN as single points on VASP's structures and spins, with its own PAW files and its own energies of the elements. It then searched each for a lower electronic state, with the spin free and the atoms held. The structures, the band edges, any change in a larger supercell and any hydrogen-like estimate are taken from the first calculation, so those aren't checked.", "levels_above_valence_band": {"(+4/+2)": {"VASP_eV": 0.52, "dft_eV": 0.54, "difference_as_percent_of_the_gap": 0.8}, "(+2/+1)": {"VASP_eV": 0.54, "dft_eV": 0.56, "difference_as_percent_of_the_gap": 0.6}, "(+1/0)": {"VASP_eV": 0.71, "dft_eV": 0.72, "difference_as_percent_of_the_gap": 0.3}, "(0/−1)": {"VASP_eV": 1.69, "dft_eV": 1.69, "difference_as_percent_of_the_gap": 0.0}, "(−1/−2)": {"VASP_eV": 2.43, "dft_eV": 2.42, "difference_as_percent_of_the_gap": -0.3}}, "formation_energy_from_the_elements_in_mid_gap": {"VASP_eV": 4.53, "dft_eV": 4.56, "difference_as_percent": 0.7}, "search_by_charge": {"+4": "It found no state more than 0.05 eV lower.", "+2": "It found no state more than 0.05 eV lower.", "+1": "It found no state more than 0.05 eV lower.", "0": "It found no state more than 0.05 eV lower.", "−1": "It found no state more than 0.05 eV lower.", "−2": "It found no state more than 0.05 eV lower."}}, "g0w0": {"method": "Our DFT code ran G₀W₀ from r²SCAN, without spin–orbit coupling, on the host's own cell, with a k-mesh of 3×3×3, and on the defect's closed shells, with the supercell's 48 sites and one k-point. A closed shell's quasiparticle gives the level with the atoms held, and our own code corrects that for the cell's size, taking its charge as a point. VASP's energy of the relaxation that follows is added where an electron leaves, and subtracted where one arrives. A level that takes several electrons at once is the mean of its steps. These levels weren't converged in the cell's size or checked against measurements, and a d or f level can depend strongly on the functional from which G₀W₀ starts.", "host's_gap_eV": 3.4, "levels": {"(+4/+2)": {"r²SCAN's_level_as_percent_of_HSE06's_gap": 17, "G₀W₀'s_level_above_its_valence_band_eV": 0.68, "as_percent_of_its_gap": 20, "steps": [{"from_charge": 4, "to_charge": 3, "G₀W₀'s_level_with_the_atoms_held_eV": 1.9, "r²SCAN's_relaxation_energy_eV": 1.26, "change_in_a_larger_supercell_eV": 0.24}, {"from_charge": 2, "to_charge": 3, "G₀W₀'s_level_with_the_atoms_held_eV": -0.14, "r²SCAN's_relaxation_energy_eV": 0.9, "further_fall_to_the_orientation_as_found_eV": 0.06, "note": "That relaxation is to the final state as relaxed again from its copy nearest the initial structure. The further fall is probably an artefact of this supercell and its k-point. It enters the level as a relaxation does, since the larger supercell's change counts from the orientation as found.", "change_in_a_larger_supercell_eV": -0.35}]}, "(+2/+1)": {"r²SCAN's_level_as_percent_of_HSE06's_gap": 18, "G₀W₀'s_level_above_its_valence_band_eV": 0.91, "as_percent_of_its_gap": 27, "steps": [{"from_charge": 2, "to_charge": 1, "G₀W₀'s_level_with_the_atoms_held_eV": 2.53, "r²SCAN's_relaxation_energy_eV": 1.69, "change_in_a_larger_supercell_eV": 0.07}]}, "(−1/−2)": {"r²SCAN's_level_as_percent_of_HSE06's_gap": 80, "G₀W₀'s_level_above_its_valence_band_eV": 2.7, "as_percent_of_its_gap": 79, "steps": [{"from_charge": -2, "to_charge": -1, "G₀W₀'s_level_with_the_atoms_held_eV": 2.29, "r²SCAN's_relaxation_energy_eV": 0.41, "change_in_a_larger_supercell_eV": 0.01}]}}}}, "HSE06": {"method": {"name": "HSE06 supercell at one k-point, with the atoms relaxed from where r²SCAN left them after a search in PBEsol, and corrected for its size, with r²SCAN's changes of energy in a larger supercell of 96 atoms", "program": "Our DFT code, after the semilocal runs in VASP 6.6.1, with our own scripts for the search, the relaxations and the size correction", "known_error": "As it's run here, against 18 measured levels of s and p elements on a site (13 in Si or Ge), this method was 0.08 eV off on average, or 9% of the gap (36% at worst), and mostly too high, where guessing mid-gap is 32% off. That passed our mark. The tests of the method as it's run here weren't blind: the calculation, and our rules for which values count, were refined after results on those cases had been seen, though nothing was fitted to them."}, "values": {"host_band_gap_eV": 3.03, "stable_charges": [4, 2, 0, -1, -2], "further_charges_may_be_stable": true, "transition_levels": [{"charges": "+4/+2", "above_valence_band_eV": 0.6, "below_conduction_band_eV": 2.44}, {"charges": "+2/0", "above_valence_band_eV": 0.78, "below_conduction_band_eV": 2.25}, {"charges": "0/-1", "above_valence_band_eV": 1.75, "below_conduction_band_eV": 1.29}, {"charges": "-1/-2", "above_valence_band_eV": 2.45, "below_conduction_band_eV": 0.59}], "capture_of_a_carrier": {"charge_before": -1, "captures": "hole", "zero_phonon_line_eV": 1.75, "relaxation_energy_eV": 0.46, "mean_phonon_energy_meV": 23, "huang_rhys_factor": 20.1, "classical_barrier_to_nonradiative_capture_eV": 0.91, "emission_peak_if_radiative_eV": 1.29, "emission_width_at_300_K_eV": 0.37}}}, "DD-RSH-CAM": {"method": {"name": "DD-RSH-CAM supercell at one k-point, with the atoms relaxed from where r²SCAN left them after a search in PBEsol, and corrected for its size, with r²SCAN's changes of energy in a larger supercell of 96 atoms", "program": "Our DFT code, after the semilocal runs in VASP 6.6.1, with our own scripts for the search, the relaxations and the size correction", "known_error": "As it's run here, against 16 measured levels of s and p elements on a site (13 in Si or Ge), this method was 0.10 eV off on average, or 10% of the gap (42% at worst), and mostly too high, where guessing mid-gap is 31% off. That passed our mark. It gave no value for 2 more. The tests of the method as it's run here weren't blind: the calculation, and our rules for which values count, were refined after results on those cases had been seen, though nothing was fitted to them."}, "values": {"host_band_gap_eV": 3.71, "stable_charges": [4, 2, 1, 0, -1, -2], "further_charges_may_be_stable": true, "transition_levels": [{"charges": "+4/+2", "above_valence_band_eV": 1.04, "below_conduction_band_eV": 2.66}, {"charges": "+2/+1", "above_valence_band_eV": 1.13, "below_conduction_band_eV": 2.58}, {"charges": "+1/0", "above_valence_band_eV": 1.16, "below_conduction_band_eV": 2.55}, {"charges": "0/-1", "above_valence_band_eV": 2.22, "below_conduction_band_eV": 1.48}, {"charges": "-1/-2", "above_valence_band_eV": 2.94, "below_conduction_band_eV": 0.77}], "capture_of_a_carrier": {"charge_before": -1, "captures": "hole", "zero_phonon_line_eV": 2.22, "relaxation_energy_eV": 0.5, "mean_phonon_energy_meV": 23, "huang_rhys_factor": 21.3, "classical_barrier_to_nonradiative_capture_eV": 1.51, "emission_peak_if_radiative_eV": 1.73, "emission_width_at_300_K_eV": 0.39}}}}, "formation_energy_from_the_elements_in_mid_gap": {"about": "The guest comes from its element at 0 K, and any atom that it replaces returns to its own, so no compound limits their chemical potentials. The Fermi level is in the middle of HSE06's gap, and each method has its own lowest charge there. The elements have r²SCAN's structures and magnetic orders in each method, but for weak moments and moves worth under 0.05 eV, and any change that r²SCAN found in a larger supercell is added in each. Unless it's noted otherwise, the r²SCAN and rev-vdW-DF2 values are VASP's, shifted by our DFT code's difference from it on single points in r²SCAN. The HSE06 value comes from the same code and supercells as its levels, with no dispersion forces. The rev-vdW-DF2 value comes from single points in VASP on r²SCAN's structures and spins, at each charge within 0.5 eV of the lowest in r²SCAN. HSE06's and rev-vdW-DF2's formation energies haven't been checked against measurements.", "r²SCAN": {"program": "VASP, shifted towards our DFT code", "charge": 0, "energy_eV": 4.56}, "HSE06": {"program": "our DFT code", "charge": 0, "energy_eV": 4.77, "by_charge_with_fermi_level_at_valence_band_top_eV": {"+4": 2.01, "+2": 3.2, "0": 4.77, "−1": 6.52, "−2": 8.96}}, "rev-vdW-DF2": {"program": "VASP, shifted towards our DFT code", "charge": 0, "energy_eV": 4.26}, "agreement": {"on_the_sign": "they agree", "spread_eV": 0.51, "spread_as_percent_of_the_mean_size": 11}}, "explaining_quantities": {"about": "These are for the first supercell, and the charges that came out stable, except those whose energy is only an estimate. Each functional relaxes from the last one's structure, and stops once it's predicted to gain under 8 meV more (16 in r²SCAN, after its first step), so distances may be a few hundredths of an Å off its own minimum, or still the last one's. One k-point can split bonds that should be equal, by as much as 6% for a soft centre in a narrow gap, and so a splitting of that size doesn't show a real distortion. A guest's move off its site may be false too. Orbitals are Kohn–Sham ones at the supercell's one k-point, which misses the band edges, and count from that functional's own valence-band top with no correction for the cell's charge, so they aren't transition levels. The nearest atoms needn't all be bonded.", "host_band_edges_on_r²SCAN's_structure_with_the_mean_potentials_aligned": {"r²SCAN": {"valence_band_top_eV": 0.0, "conduction_band_bottom_eV": 2.4}, "HSE06": {"valence_band_top_eV": -0.42, "conduction_band_bottom_eV": 2.62}}, "host_static_permittivity_in_r²SCAN_principal_values": [8.8, 8.8, 8.8], "r²SCAN": {"moments_and_shares": "within VASP's atomic spheres", "nearest_atoms_of_the_replaced_atom_Å": {"Zn": [2.34, 2.34, 2.34, 2.34]}, "by_charge": {"+4": {"nearest_atoms_Å": {"S": [2.29, 2.29], "Se": [2.46], "Zn": [2.86]}, "guest_off_its_site_Å": 1.98, "largest_move_of_a_host_atom_Å": 0.6, "the_cell's_moment_μB": 0, "highest_filled_orbital": {"eV": -0.43, "percent_on_the_guest": 16}, "lowest_empty_orbital": {"eV": 2.17, "percent_on_the_guest": 27}}, "+2": {"nearest_atoms_Å": {"S": [2.26], "Zn": [2.3, 2.38], "Se": [2.63]}, "guest_off_its_site_Å": 1.3, "largest_move_of_a_host_atom_Å": 0.75, "the_cell's_moment_μB": 0, "highest_filled_orbital": {"eV": 0.42, "percent_on_the_guest": 24}, "lowest_empty_orbital": {"eV": 2.1, "percent_on_the_guest": 30}}, "+1": {"is_settled": false, "no_atom_moved_in_this_functional": true, "nearest_atoms_Å": {"Zn": [2.42, 2.44, 2.5, 2.54]}, "guest_off_its_site_Å": 0.09, "largest_move_of_a_host_atom_Å": 0.34, "the_cell's_moment_μB": 1, "moment_on_the_guest_μB": 0.2, "highest_filled_orbital": {"eV": 0.1, "percent_on_the_guest": 25}, "lowest_empty_orbital": {"eV": 0.69, "percent_on_the_guest": 30}}, "0": {"no_atom_moved_in_this_functional": true, "nearest_atoms_Å": {"Zn": [2.4, 2.4, 2.41, 2.42]}, "guest_off_its_site_Å": 0.01, "largest_move_of_a_host_atom_Å": 0.18, "the_cell's_moment_μB": 2, "moment_on_the_guest_μB": 0.39, "highest_filled_orbital": {"eV": 0.36, "percent_on_the_guest": 25}, "lowest_empty_orbital": {"eV": 1.33, "percent_on_the_guest": 26}}, "-1": {"no_atom_moved_in_this_functional": true, "nearest_atoms_Å": {"Zn": [2.33, 2.33, 2.34, 2.34]}, "guest_off_its_site_Å": 0.01, "largest_move_of_a_host_atom_Å": 0.15, "the_cell's_moment_μB": 1, "moment_on_the_guest_μB": 0.19, "highest_filled_orbital": {"eV": 0.95, "percent_on_the_guest": 24}, "lowest_empty_orbital": {"eV": 1.71, "percent_on_the_guest": 25}}, "-2": {"no_atom_moved_in_this_functional": true, "nearest_atoms_Å": {"Zn": [2.28, 2.28, 2.28, 2.28]}, "guest_off_its_site_Å": 0.01, "largest_move_of_a_host_atom_Å": 0.08, "the_cell's_moment_μB": 0, "highest_filled_orbital": {"eV": 1.34, "percent_on_the_guest": 24}, "lowest_empty_orbital": {"eV": 3.88, "percent_on_the_guest": 1}}}}, "HSE06": {"moments_and_shares": "Hirshfeld's and Voronoi's, in our DFT code", "nearest_atoms_of_the_replaced_atom_Å": {"Zn": [2.34, 2.34, 2.34, 2.34]}, "by_charge": {"+4": {"nearest_atoms_Å": {"S": [2.27, 2.28], "Se": [2.45], "Zn": [2.86]}, "guest_off_its_site_Å": 1.99, "largest_move_of_a_host_atom_Å": 0.6, "the_cell's_moment_μB": 0, "highest_filled_orbital": {"eV": -0.36, "percent_on_the_guest": 28}, "lowest_empty_orbital": {"eV": 2.84, "percent_on_the_guest": 24}}, "+2": {"nearest_atoms_Å": {"S": [2.25], "Zn": [2.32, 2.4], "Se": [2.57]}, "guest_off_its_site_Å": 1.34, "largest_move_of_a_host_atom_Å": 0.76, "the_cell's_moment_μB": 0, "highest_filled_orbital": {"eV": 0.62, "percent_on_the_guest": 32}, "lowest_empty_orbital": {"eV": 2.87, "percent_on_the_guest": 32}}, "0": {"nearest_atoms_Å": {"Zn": [2.43, 2.43, 2.44, 2.44]}, "guest_off_its_site_Å": 0.0, "largest_move_of_a_host_atom_Å": 0.2, "the_cell's_moment_μB": 2, "moment_on_the_guest_μB": 0.85, "highest_filled_orbital": {"eV": 0.5, "percent_on_the_guest": 36}, "lowest_empty_orbital": {"eV": 2.05, "percent_on_the_guest": 37}}, "-1": {"nearest_atoms_Å": {"Zn": [2.34, 2.34, 2.35, 2.35]}, "guest_off_its_site_Å": 0.02, "largest_move_of_a_host_atom_Å": 0.17, "the_cell's_moment_μB": 1, "moment_on_the_guest_μB": 0.41, "highest_filled_orbital": {"eV": 1.11, "percent_on_the_guest": 33}, "lowest_empty_orbital": {"eV": 2.38, "percent_on_the_guest": 36}}, "-2": {"nearest_atoms_Å": {"Zn": [2.29, 2.29, 2.29, 2.29]}, "guest_off_its_site_Å": 0.02, "largest_move_of_a_host_atom_Å": 0.1, "the_cell's_moment_μB": 0, "highest_filled_orbital": {"eV": 1.48, "percent_on_the_guest": 33}, "lowest_empty_orbital": {"eV": 4.55, "percent_on_the_guest": 1}}}}, "DD-RSH-CAM": {"moments_and_shares": "Hirshfeld's and Voronoi's, in our DFT code", "nearest_atoms_of_the_replaced_atom_Å": {"Zn": [2.34, 2.34, 2.34, 2.34]}, "by_charge": {"+4": {"nearest_atoms_Å": {"S": [2.26, 2.26], "Se": [2.42], "Zn": [2.87]}, "guest_off_its_site_Å": 2.01, "largest_move_of_a_host_atom_Å": 0.59, "the_cell's_moment_μB": 0, "highest_filled_orbital": {"eV": -0.26, "percent_on_the_guest": 32}, "lowest_empty_orbital": {"eV": 3.47, "percent_on_the_guest": 23}}, "+2": {"nearest_atoms_Å": {"S": [2.24], "Zn": [2.34, 2.43], "Se": [2.55]}, "guest_off_its_site_Å": 1.34, "largest_move_of_a_host_atom_Å": 0.74, "the_cell's_moment_μB": 0, "highest_filled_orbital": {"eV": 0.81, "percent_on_the_guest": 34}, "lowest_empty_orbital": {"eV": 3.5, "percent_on_the_guest": 32}}, "+1": {"nearest_atoms_Å": {"Zn": [2.49, 2.51, 2.57, 2.63]}, "guest_off_its_site_Å": 0.13, "largest_move_of_a_host_atom_Å": 0.43, "the_cell's_moment_μB": 1, "moment_on_the_guest_μB": 0.48, "highest_filled_orbital": {"eV": 0.37, "percent_on_the_guest": 39}, "lowest_empty_orbital": {"eV": 2.15, "percent_on_the_guest": 44}}, "0": {"nearest_atoms_Å": {"Zn": [2.45, 2.45, 2.46, 2.46]}, "guest_off_its_site_Å": 0.0, "largest_move_of_a_host_atom_Å": 0.22, "the_cell's_moment_μB": 2, "moment_on_the_guest_μB": 0.9, "highest_filled_orbital": {"eV": 0.66, "percent_on_the_guest": 39}, "lowest_empty_orbital": {"eV": 2.76, "percent_on_the_guest": 39}}, "-1": {"nearest_atoms_Å": {"Zn": [2.36, 2.36, 2.37, 2.37]}, "guest_off_its_site_Å": 0.02, "largest_move_of_a_host_atom_Å": 0.18, "the_cell's_moment_μB": 1, "moment_on_the_guest_μB": 0.44, "highest_filled_orbital": {"eV": 1.36, "percent_on_the_guest": 36}, "lowest_empty_orbital": {"eV": 3.11, "percent_on_the_guest": 38}}, "-2": {"nearest_atoms_Å": {"Zn": [2.3, 2.3, 2.3, 2.3]}, "guest_off_its_site_Å": 0.02, "largest_move_of_a_host_atom_Å": 0.11, "the_cell's_moment_μB": 0, "highest_filled_orbital": {"eV": 1.74, "percent_on_the_guest": 35}, "lowest_empty_orbital": {"eV": 5.2, "percent_on_the_guest": 1}}}}}, "structure": {"host": {"relaxed_in": "r²SCAN", "relaxed_by": "our DFT code", "cell": {"a": 5.459}, "sites": [["Zn", "4e", 0.2564, 0.2564, 0.2564], ["Se", "1a", 0, 0, 0], ["S", "3c", 0, 0.5, 0.5]], "starting_structure": "an ordered model of a disordered alloy, made by putting other elements into a structure from the Materials Project or the Crystallography Open Database and relaxing it with the learned potential PET-OMat"}, "defect_in_r²SCAN": {"supercell_vectors_Å": [[-5.459, -5.459, 5.459], [-5.459, 5.459, 5.459], [-5.459, 0.0, -10.918]], "the_16_nearest_atoms_from_the_guest_by_charge_Å": {"+4": [["S", -1.44, -1.49, 0.96], ["S", -1.44, 0.96, -1.51], ["Se", 1.13, -1.54, -1.55], ["Zn", -0.47, 2.78, -0.44], ["Zn", -0.48, -0.46, 2.82], ["Zn", 3.07, -0.53, -0.48], ["Zn", -3.14, -0.21, -0.21], ["Zn", -0.18, -3.23, -0.24], ["Zn", -0.21, -0.26, -3.25], ["Zn", 2.39, 2.15, -2.79], ["Zn", -2.78, 2.31, 2.33], ["Se", 1.25, -1.63, 3.82], ["S", -1.56, 3.89, 1.19], ["Se", 1.24, 3.86, -1.62], ["S", -1.59, 1.15, 3.91], ["S", 4.03, 1.13, -1.63]], "+2": [["S", 1.73, -1.34, -0.56], ["Zn", -2.21, -0.6, 0.15], ["Zn", 0.97, 2.07, 0.68], ["Se", -0.48, -1.68, 1.97], ["Zn", 1.27, -0.73, -2.69], ["S", 2.36, 0.94, 2.19], ["Zn", 0.77, -3.28, 0.61], ["Zn", 3.56, -0.28, 0.64], ["Zn", 1.02, -0.44, 3.48], ["Zn", -1.59, 1.75, 2.88], ["S", -3.29, 0.74, 1.77], ["Se", -0.53, -1.91, -3.58], ["Se", -0.53, 3.6, 1.9], ["S", -3.45, -2.03, -0.98], ["Zn", -2.29, 2.48, -2.48], ["S", 2.13, 3.54, -0.77]], "+1, not settled": [["Zn", 1.52, -1.27, -1.38], ["Zn", 1.55, 1.33, 1.33], ["Zn", -1.79, -1.2, 1.26], ["Zn", -1.82, 1.25, -1.27], ["Se", -0.07, -2.52, 2.51], ["Se", -0.15, 2.56, -2.55], ["Se", -0.13, -2.63, -2.63], ["Se", -0.02, 2.68, 2.65], ["S", 2.74, -2.73, -0.05], ["S", 2.75, -0.01, 2.75], ["S", 2.73, 2.77, -0.06], ["S", 2.76, 0.04, -2.8], ["S", -2.92, 2.76, 0.07], ["S", -2.94, -2.74, 0.0], ["S", -2.95, -0.04, -2.76], ["S", -2.95, 0.04, 2.78]], "0": [["Zn", 1.56, -1.28, -1.29], ["Zn", -1.57, -1.28, 1.29], ["Zn", -1.58, 1.3, -1.28], ["Zn", 1.57, 1.3, 1.29], ["Se", 0.0, -2.66, -2.65], ["Se", -0.01, -2.66, 2.66], ["Se", -0.05, 2.67, -2.66], ["Se", 0.04, 2.67, 2.67], ["S", -2.81, -0.02, -2.75], ["S", 2.79, -0.02, 2.76], ["S", 2.81, 0.01, -2.76], ["S", 2.79, 2.77, -0.03], ["S", -2.81, 0.01, 2.76], ["S", -2.8, 2.77, 0.04], ["S", 2.81, -2.77, 0.0], ["S", -2.81, -2.77, 0.01]], "-1": [["Zn", 1.44, -1.21, -1.37], ["Zn", 1.44, 1.2, 1.38], ["Zn", -1.47, 1.2, -1.37], ["Zn", -1.47, -1.2, 1.37], ["Se", -0.05, 2.71, -2.71], ["Se", -0.03, -2.71, 2.72], ["S", 2.73, 2.72, 0.03], ["Se", 0.01, -2.72, -2.72], ["Se", 0.03, 2.72, 2.73], ["S", 2.74, -2.72, -0.02], ["S", -2.75, 2.72, -0.02], ["S", -2.76, -2.72, 0.03], ["S", 2.81, 0.01, -2.8], ["S", 2.8, -0.03, 2.82], ["S", -2.83, 0.01, 2.8], ["S", -2.82, -0.03, -2.81]], "-2": [["Zn", 1.36, -1.3, -1.28], ["Zn", -1.36, -1.3, 1.28], ["Zn", -1.35, 1.31, -1.29], ["Zn", 1.35, 1.31, 1.29], ["S", -2.75, -0.01, 2.74], ["S", 2.75, -0.01, -2.74], ["S", -2.76, 0.02, -2.78], ["S", 2.75, 0.02, 2.78], ["S", 2.75, 2.79, 0.03], ["S", -2.76, 2.79, -0.03], ["S", 2.77, -2.78, -0.01], ["Se", 0.02, 2.79, 2.76], ["Se", -0.02, 2.79, -2.76], ["S", -2.77, -2.78, 0.01], ["Se", 0.02, -2.78, -2.78], ["Se", -0.02, -2.78, 2.78]]}}}, "notes": {"on all the methods": ["Charges from +4 to −2 were calculated, in a supercell of 48 atoms whose images lie 9.5 Å apart. There, at one mean-value k-point, away from Γ, VASP relaxed 81 defect structures with PBEsol, and then, with r²SCAN, the best at each charge that the defect held. A relaxation stops, often at its first step in the second functional, once it is predicted to gain under 4 meV more in the first or 8 meV in the second (16 after its first step), and that gain is counted. One that runs out of steps may have up to 50 meV left. The size correction (after Kumagai and Oba) uses a static permittivity of 8.8. Of the structures in PBEsol, 44 began from random distortions, at charges of +4, +3, +2, +1, 0, −1 and −2. Where PBEsol left other forms near the best there, the lowest few were relaxed in r²SCAN too. Last, five in PBEsol began from the best structure of a nearby charge. That stage, with its finds carried to nearby charges, lowered the first supercell's own state by 0.40 eV at +3. Since the first supercell's size can decide between close structures, seven more of them, at charges of +4, +3 and +2, were relaxed in r²SCAN in a larger one too. So were two that came of relaxing a winner's structure at a nearby charge in the first supercell, at charges of +3 and +2. For the charge +4 such a structure lies 0.47 eV (15% of HSE06's gap) below the earlier choice there, and 0.37 eV above it in the first supercell. It takes that one's place in both cells. A structure that was replaced didn't go on to the hybrids, in which it could be the lower.", "No charge more positive than +4 was calculated, though it may reach one, so a level may be missing, and the formation energy too high.", "Only the nearest neighbours are listed, so longer bonds may be left out.", "Every value leaves out spin–orbit coupling, which in r²SCAN narrows the host's gap by 0.05 eV (2%).", "The host was relaxed with its symmetry kept. On a coarser k-mesh that both codes took, VASP's gap with the supercell's PAW files differs from our DFT code's in HSE06 by −0.020 eV (−0.7%), and in DD-RSH-CAM by −0.018 eV (−0.5%).", "DD-RSH-CAM's share of exact exchange comes from the electronic permittivity in r²SCAN, and wasn't made self-consistent. Fitted to the screening in the random-phase approximation on r²SCAN's bands, its inverse range is 1.28 Å⁻¹.", "The search can still miss a lower structure. In 91 settled defects of a random sample, twelve further random starting structures at each charge that they held lowered the least energy at some Fermi level by over 0.1 eV in 11, in r²SCAN's first supercell. The median of those falls was 0.4 eV (17% of the gap), and the largest 1.9 eV. Counting unstable charges too, 27 of 424 states fell by over 0.1 eV. This record's values include no such further random structures.", "At a charge of +3, the stage with random starts replaced the search's earlier state, for a gain of under 0.5 eV. That earlier state may not have gone on to any larger supercell or hybrid, where it could be the lower. ", "To scale any error here, 0.1 eV is 3.3% of this crystal's gap in HSE06. The tests and other runs of ours that the methods' notes cite mostly used earlier builds of the programs."], "on r²SCAN": ["Aligned by the mean electrostatic potential, HSE06's valence-band top lies 0.42 eV below r²SCAN's, and its conduction-band bottom 0.22 eV above r²SCAN's, whose gap is 2.40 eV with the supercell's settings. Unless it is said below, a deep level stays put while those edges move, so its depth changes by that edge's shift.", "With r²SCAN, VASP also relaxed the states that are stable or nearly so in a larger supercell, of 96 atoms whose images lie 13.4 Å apart, and corrected them likewise. That changed their energies by +0.03 eV at +4, +0.28 eV at +3, −0.07 eV at +2, 0.00 eV at +1, −0.02 eV at 0, 0.00 eV at −1, +0.01 eV at −1 with the hole trapped and +0.01 eV at −2. The results include those changes, while the structures and the relaxation that follows a capture are the first cell's. Any other charge takes the change of the nearest one that was repeated without a trapped carrier, or of that one's earlier structure where the larger cell chose another. Counting from the valence-band top, and with the structures that the larger cell chose, the first cell alone gave (+4/+3) at 0.38 eV; (+3/+1) at 0.62 eV; (+1/0) at 0.73 eV; (0/−1) at 1.67 eV; (−1/−2) at 2.42 eV.", "The level (+4/+2) takes more than one electron at once (negative U), and there the charge +3 lies 0.10 eV higher.", "At a charge of −2, it has 4 Zn at 2.28 Å, where S had 4 Zn at 2.34 Å. At a charge of −1, with one unpaired electron and 34% of the atoms' spin on one Si, it has 4 Zn at 2.33 Å, where S had 4 Zn at 2.34 Å. At a charge of 0, with two unpaired electrons and 36% of the atoms' spin on one Si, it has 4 Zn at 2.41 Å, where S had 4 Zn at 2.34 Å. At a charge of +1, with one unpaired electron and 37% of the atoms' spin on one Si, it has 4 Zn at 2.42 to 2.54 Å, where S had 4 Zn at 2.34 Å. At a charge of +2, it has 1 S at 2.26 Å, 2 Zn at 2.30 to 2.38 Å and 1 Se at 2.63 Å, where S had 4 Zn at 2.34 Å (of which 2 Zn are now 3.06 to 4.19 Å away), and lies 1.3 Å off the site, and one S atom has moved 0.8 Å towards the defect's site.", "These energies put the crystal 8 meV per atom above its competing phases of other formulas, which is within the functional's error, so it is taken as level with them, which narrows the chemical potentials' range or fixes them.", "Of that relaxation, 0.11 eV is the correction for the cell's size, mostly for the ions' polarisation beyond it. The motion and its forces are only those within the cell. By the forces that set off that motion, the phonons' mean energy is 21 meV, and so the Huang–Rhys factor is 18. That makes the band 0.21 eV wide at half its height in the cold, and 0.34 eV at 300 K. The two states' parabolas cross 1.1 eV up, which is the classical barrier to capture without light. Any error in HSE06's gap passes into these energies. Stiff modes rule the phonons' mean energy, so the Huang–Rhys factor is a lower bound. In our tests of an earlier version of this method in GaN, emission peaks were 0.15 to 0.9 eV too low, or 4 to 26% of its gap.", "The spin isn't settled, since in the first supercell, with three unpaired electrons the charge of +1 lies only about 0.06 eV higher than with one.", "The size correction reaches 2.6 eV in the first supercell, so the energy at a charge of +4 is less sure. The charge +1 is stable by only 0.08 eV, which is within this method's error, so it may not be stable at all. Its structure at a charge of +4 isn't described here, and may differ by bonds that are broken or made. HSE06 often makes so wide a gap too narrow, by a few tenths of an eV or, in the widest, by over 2 eV, so levels may lie further from one edge or both than is given, and one just inside the true gap may be missed. The edges' error also passes into the formation energies of charged states, and of those with a shallow or localised carrier.", "The chemical potentials rest on energies at 0 K in r²SCAN, by our DFT code, of the elements, the host and any competing phases, each relaxed within its symmetry and searched for lower magnetic states in small cells. Those phases were picked from lists of known and predicted crystals by earlier calculations and learned potentials' estimates, so one may have been missed. Unmeasured cells that seem to be only the host with a little of the guest weren't counted."], "on HSE06": ["Our DFT code then relaxed the perfect cell and nine of the defect's structures in HSE06, on the same lattice. The perfect cell's atoms hardly moved. The valence-band top and the gap of 3.03 eV are HSE06's by our DFT code for the crystal's own cell, whose atoms were relaxed likewise, but on a k-mesh and with its symmetry kept. That hardly changed the gap.", "At each structure's end our DFT code searched for a lower electronic state, with the net spin free. The atoms were held in that search, so it can miss a state that is lower only once they have moved. For the states that count it found none more than 0.03 eV lower.", "With r²SCAN, VASP also relaxed the states that are stable or nearly so in a larger supercell, of 96 atoms whose images lie 13.4 Å apart, and corrected them likewise. That changed their energies by +0.03 eV at +4, +0.28 eV at +3, −0.07 eV at +2, 0.00 eV at +1, −0.02 eV at 0, 0.00 eV at −1 and +0.01 eV at −2. HSE06 wasn't run in that cell, and its energies at those charges are given the same changes. Any other charge takes the change of the nearest one that was repeated without a trapped carrier, or of that one's earlier structure where the larger cell chose another. Where its own hole is spread and not trapped, that state takes the change of the one without it.", "As the Fermi level rises through the gap, the defect's charge goes from +4 to +2, then 0, then −1, then −2. (+4/+2) lies 0.60 eV above the valence-band top and 2.44 eV below the conduction-band bottom. It takes more than one electron at once (negative U), and there the charge +3 lies 0.15 eV higher. (+2/0) lies 0.78 eV above the valence-band top and 2.25 eV below the conduction-band bottom. It takes more than one electron at once, but there the charge +1 lies 0.05 eV higher, so near that a negative U isn't shown. (0/−1) lies 1.75 eV above the valence-band top and 1.29 eV below the conduction-band bottom. (−1/−2) lies 2.45 eV above the valence-band top and 0.59 eV below the conduction-band bottom.", "At a charge of −2, it has 4 Zn at 2.29 Å, where S had 4 Zn at 2.34 Å. At a charge of −1, with one unpaired electron and 41% of the atoms' spin on one Si, it has 4 Zn at 2.35 Å, where S had 4 Zn at 2.34 Å. At a charge of 0, with two unpaired electrons and 43% of the atoms' spin on one Si, it has 4 Zn at 2.43 Å, where S had 4 Zn at 2.34 Å. At a charge of +2, it has 1 S at 2.25 Å, 2 Zn at 2.32 to 2.40 Å and 1 Se at 2.57 Å, where S had 4 Zn at 2.34 Å (of which 2 Zn are now 3.09 to 4.21 Å away), and lies 1.3 Å off the site, and one S atom has moved 0.8 Å towards the defect's site. At a charge of +4, it has 2 S at 2.28 Å and 1 Se at 2.45 Å, where S had 4 Zn at 2.34 Å (of which 4 Zn are now 2.86 to 4.87 Å away), and lies 2.0 Å off the site.", "The defect's own relaxation in HSE06 gained 0.01 eV at +4, 0.01 eV at +3, 0.02 eV at +2, 0.04 eV at +1, 0.01 eV at 0, 0.01 eV at −1 and 0.00 eV at −2.", "At a charge of −1 the defect can capture a hole from the valence-band top, which frees 1.75 eV. The atoms then move, by 4.1 amu^½ Å in mass-weighted distance, and give 0.46 eV to phonons, so the emission peaks at 1.29 eV. Of that relaxation, 0.12 eV is the correction for the cell's size, mostly for the ions' polarisation beyond it. The motion and its forces are only those within the cell. By the forces that set off that motion, the phonons' mean energy is 23 meV, and so the Huang–Rhys factor is 20. That makes the band 0.24 eV wide at half its height in the cold, and 0.37 eV at 300 K. The two states' parabolas cross 0.91 eV up, which is the classical barrier to capture without light. Any error in HSE06's gap passes into these energies. Stiff modes rule the phonons' mean energy, so the Huang–Rhys factor is a lower bound. This hybrid's light, as it's calculated here, wasn't checked against measurement.", "HSE06 often makes so wide a gap too narrow, by a few tenths of an eV or, in the widest, by over 2 eV, so levels may lie further from one edge or both than is given, and one just inside the true gap may be missed.", "At a charge of +4 it has moved so far that it is really an interstitial beside a vacancy."], "on DD-RSH-CAM": ["Our DFT code then relaxed the perfect cell and nine of the defect's structures in DD-RSH-CAM, on the same lattice. The perfect cell's atoms hardly moved. The valence-band top and the gap of 3.71 eV are DD-RSH-CAM's by our DFT code for the crystal's own cell, whose atoms were relaxed likewise, but on a k-mesh and with its symmetry kept. That widened the gap by 0.01 eV. DD-RSH-CAM's share of exact exchange falls from 100% at short range to 18% at long range, which is the inverse of the crystal's electronic permittivity, and is half way between at 0.4 Å.", "At each structure's end our DFT code searched for a lower electronic state, with the net spin free. The atoms were held in that search, so it can miss a state that is lower only once they have moved. For the states that count it found none more than 0.03 eV lower.", "With r²SCAN, VASP also relaxed the states that are stable or nearly so in a larger supercell, of 96 atoms whose images lie 13.4 Å apart, and corrected them likewise. That changed their energies by +0.03 eV at +4, +0.28 eV at +3, −0.07 eV at +2, 0.00 eV at +1, −0.02 eV at 0, 0.00 eV at −1 and +0.01 eV at −2. DD-RSH-CAM wasn't run in that cell, and its energies at those charges are given the same changes. Any other charge takes the change of the nearest one that was repeated without a trapped carrier, or of that one's earlier structure where the larger cell chose another. Where its own hole is spread and not trapped, that state takes the change of the one without it.", "As the Fermi level rises through the gap, the defect's charge goes from +4 to +2, then +1, then 0, then −1, then −2. (+4/+2) lies 1.04 eV above the valence-band top and 2.66 eV below the conduction-band bottom. It takes more than one electron at once (negative U), and there the charge +3 lies 0.13 eV higher. (+2/+1) lies 1.13 eV above the valence-band top and 2.58 eV below the conduction-band bottom. (+1/0) lies 1.16 eV above the valence-band top and 2.55 eV below the conduction-band bottom. (0/−1) lies 2.22 eV above the valence-band top and 1.48 eV below the conduction-band bottom. (−1/−2) lies 2.94 eV above the valence-band top and 0.77 eV below the conduction-band bottom.", "That puts (+4/+2) 2.51 eV, (+2/+1) 2.49 eV, (+1/0) 2.32 eV, (0/−1) 1.34 eV and (−1/−2) 0.61 eV below HSE06's conduction-band bottom.", "At a charge of −2, it has 4 Zn at 2.30 Å, where S had 4 Zn at 2.34 Å. At a charge of −1, with one unpaired electron and 43% of the atoms' spin on one Si, it has 4 Zn at 2.37 Å, where S had 4 Zn at 2.34 Å. At a charge of 0, with two unpaired electrons and 45% of the atoms' spin on one Si, it has 4 Zn at 2.46 Å, where S had 4 Zn at 2.34 Å. At a charge of +1, with one unpaired electron and 47% of the atoms' spin on one Si, it has 4 Zn at 2.49 to 2.63 Å, where S had 4 Zn at 2.34 Å. At a charge of +2, it has 1 S at 2.24 Å, 2 Zn at 2.34 to 2.43 Å and 1 Se at 2.55 Å, where S had 4 Zn at 2.34 Å (of which 2 Zn are now 3.07 to 4.14 Å away), and lies 1.3 Å off the site, and 2 Zn atoms have moved 0.7 Å off their sites.", "The defect's own relaxation in DD-RSH-CAM gained 0.03 eV at +4, 0.04 eV at +3, 0.05 eV at +2, 0.10 eV at +1, 0.03 eV at 0, 0.02 eV at −1 and 0.01 eV at −2.", "At a charge of −1 the defect can capture a hole from the valence-band top, which frees 2.22 eV. The atoms then move, by 4.5 amu^½ Å in mass-weighted distance, and give 0.50 eV to phonons, so the emission peaks at 1.73 eV. Of that relaxation, 0.12 eV is the correction for the cell's size, mostly for the ions' polarisation beyond it. The motion and its forces are only those within the cell. By the forces that set off that motion, the phonons' mean energy is 23 meV, and so the Huang–Rhys factor is 21. That makes the band 0.25 eV wide at half its height in the cold, and 0.39 eV at 300 K. The two states' parabolas cross 1.5 eV up, which is the classical barrier to capture without light. Any error in DD-RSH-CAM's gap passes into these energies. Stiff modes rule the phonons' mean energy, so the Huang–Rhys factor is a lower bound. This hybrid's light, as it's calculated here, wasn't checked against measurement.", "The charge +1 is stable by only 0.02 eV, which is within this method's error, so it may not be stable at all."]}, "run_times": ["HSE06 single point, with a search for lower states, in our DFT code, 2 runs (48 atoms): 111 to 134 s each on 8 vCPUs (AMD EPYC).", "HSE06 relaxation, with a search for lower states, in our DFT code, 10 runs (48 atoms): 55 to 478 s each on 8 vCPUs (AMD EPYC, Intel Xeon).", "HSE06 band edges of the host in our DFT code (8 atoms): 5 s on 16 vCPUs (AMD EPYC).", "HSE06 relaxation of the host's own cell in our DFT code (8 atoms): 12 s on 8 vCPUs (AMD EPYC).", "HSE06 band edges of the host in our DFT code (8 atoms): 9 s on 8 vCPUs (AMD EPYC).", "DD-RSH-CAM single point, with a search for lower states, in our DFT code, 2 runs (48 atoms): 128 to 146 s each on 8 vCPUs (AMD EPYC).", "DD-RSH-CAM relaxation, with a search for lower states, in our DFT code, 10 runs (48 atoms): 63 to 539 s each on 8 vCPUs (AMD EPYC, Intel Xeon).", "DD-RSH-CAM band edges of the host in our DFT code (8 atoms): 8 s on 16 vCPUs (AMD EPYC).", "DD-RSH-CAM relaxation of the host's own cell in our DFT code (8 atoms): 11 s on 8 vCPUs (AMD EPYC).", "DD-RSH-CAM band edges of the host in our DFT code (8 atoms): 12 s on 8 vCPUs (AMD EPYC).", "HSE06 single point of a reference in our DFT code, 2 runs (2 to 32 atoms): 7 to 44 s each on 8 vCPUs (AMD EPYC).", "r²SCAN single point, with a search for lower states, in our DFT code, 7 runs (48 atoms): 29 to 77 s each on 8 vCPUs (AMD EPYC).", "r²SCAN single point of a reference in our DFT code, 2 runs (2 to 32 atoms): 3 to 7 s each on 8 vCPUs (AMD EPYC).", "G₀W₀ of the host in our DFT code (8 atoms): 8 s on 16 vCPUs (AMD EPYC).", "G₀W₀ of a doped supercell in our DFT code, 3 runs (48 atoms): 41 to 86 s each on 16 vCPUs (AMD EPYC)."]}